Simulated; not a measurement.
{"formula": "TlCoOsO6", "space_group": "P312", "property": "band gap", "method": {"name": "HSE06, without phonons or spin–orbit coupling", "program": "dft", "known_error": "In our tests HSE06 left no gap in two magnets that are measured to have one of about 1 eV or more."}, "notes": ["The calculation keeps the crystal's symmetry, so it could miss a gap that needs orbitals or charges to order, or atoms to pair.", "Spin–orbit coupling, which is left out, can open a gap in a partly filled 4d or 5d shell.", "An atomic sphere holds only a third to three quarters of a 4d or 5d ion's spin.", "The remaining notes are on the crystal's structure and ground state.", "The magnetic orders were compared without spin–orbit coupling, which is strong on Os, and can change which is lowest.", "r²SCAN+U can choose the wrong magnetic order, or give one to a crystal that really has none."], "caution": "Some of these results are doubtful; see the notes after them.", "structure": {"cell": {"a": 5.044, "c": 4.784}, "sites": [["Tl", "1a", 0, 0, 0], ["Co", "1d", "1/3", "2/3", 0.5], ["Os", "1f", "2/3", "1/3", 0.5], ["O", "6l", 0.3771, -0.0008, 0.718]], "relaxed_in": "r²SCAN+U (U = 2.3 eV on Co)", "starting_structure": "a calculated one from the Alexandria database"}, "values": {"band_gap_eV": 0.0, "sizes_of_the_largest_moments_within_atomic_spheres_μB": {"Os": 0.85}}, "ground_state": {"method": "r²SCAN+U", "program": "dft", "energy_above_hull_meV_per_atom": 93, "band_gap_eV": 0.0, "band_gap_with_spin_orbit_eV": 0.0, "magnetic_order": "ferromagnetic"}, "notes_on_the_results": {"notes": ["It isn't counted as a half-metal in HSE06: the minority spin has a gap of 1.10 eV, but the Fermi level lies at or beyond its upper edge.", "HSE06's run for the gap ends with other moments than the ground state's: the net moment per formula unit goes from 1.04 to 1.89 μB.", "The remaining notes are on the crystal's structure and ground state.", "The crystal comes out as a metal with its U, which suits insulators: a U favours moments, and an order of charges or orbitals that would open a gap can be missed."]}, "run_times": {"this_property": ["HSE06 single point with band energies, 3 runs (9 atoms, 150 k-points, spin-polarised): from 62 s (bands at 2 k-points) to 1.9 min (bands at 9 k-points) on 16 vCPUs (Intel Xeon), summing to 4.5 min.", "PBEsol+U single point, 6 runs (9 atoms, 3×3×3 k-mesh, spin-polarised): 7 to 12 s each on 4 vCPUs (Intel Xeon), summing to 60 s.", "PBEsol+U search for the lowest filling of the orbitals (9 atoms, 3×3×3 k-mesh, spin-polarised, light settings): 2.4 min on 4 vCPUs (Intel Xeon).", "Together these used 85 vCPU-minutes."]}}